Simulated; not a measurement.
{"formula": "Ba2MgWO6", "space_group": "Fm-3m", "property": "relaxed structure and ground state", "method": {"name": "PBEsol", "program": "VASP 6.6.1", "in_general": "The crystal is relaxed with density functional theory in VASP, a plane-wave PAW code, using PBEsol, a GGA functional, with spin. DFT starts from a learned potential's guess (PET-MAD or PET-OMat) where that lies near the starting structure, and from the starting structure too where the guess goes far. A few collinear magnetic orders are tried wherever a moment survives, and the relaxation keeps the starting symmetry unless such an order lowers it. All this is at 0 K, for perfectly ordered crystals, without zero-point energy, spin–orbit coupling, a Hubbard U or long-range dispersion forces. VASP gives the energies, forces and stresses, and our own optimiser moves the atoms and the cell, with the stress corrected for the finite cutoff."}, "values": {"volume_Å3_per_atom": 13.15, "density_g_per_cm3": 7.31, "formation_energy_eV_per_atom": -2.848, "band_gap_eV": 2.92, "least_direct_gap_eV": 2.97, "magnetic_order": "none"}, "structure": {"cell": {"a": 8.073}, "sites": [["Ba", "8c", 0.25, 0.25, 0.25], ["Mg", "4a", 0, 0, 0], ["W", "4b", 0.5, 0.5, 0.5], ["O", "24e", 0.261, 0, 0]], "relaxed_in": "PBEsol", "starting_structure": "a measured one from the Crystallography Open Database", "before_relaxation": {"space_group": "Fm-3m", "cell": {"a": 8.108}, "sites": [["Ba", "8c", 0.25, 0.25, 0.25], ["Mg", "4a", 0, 0, 0], ["W", "4b", 0.5, 0.5, 0.5], ["O", "24e", 0.262, 0, 0]]}}, "measured": ["Measured at an unlisted temperature: a = 8.108 Å (Day et al., Journal of Solid State Chemistry, 2011; COD 1563080). The relaxed volume is 1.3% smaller. In the measured cell, the relaxed fractional coordinates put every atom within 0.01 Å of its measured place."], "notes_on_the_results": {"notes": ["Relaxed Ba₂MgWO₆: space group Fm-3m, 10 atoms in the primitive cell, 13.15 Å³ per atom, 7.31 g/cm³", "Neighbours: Ba has 12 O at 2.86 Å [BaO₁₂ cuboctahedron]. Mg has 6 O at 2.11 Å [MgO₆ octahedron]. W has 6 O at 1.93 Å [WO₆ octahedron]. O has 1 W at 1.93 Å, 1 Mg at 2.11 Å and 4 Ba at 2.86 Å. The shortest Ba–Mg distance is 3.50 Å and Ba–W 3.50 Å.", "Formation energy: −2.848 eV per atom, from bcc Ba (space group Im-3m), hcp Mg (space group P6_3/mmc), bcc W (space group Im-3m) and O₂ molecules.", "Magnetism: no moments survive from a start with parallel spins.", "Band gap (PBEsol): 2.92 eV, indirect, from Γ to X. The least direct gap is 2.97 eV, at X."]}, "run_times": {"this_calculation": ["VASP, PBEsol single point, 2 runs (10 atoms): 28 s (4×4×4 k-mesh, spin-polarised, light settings) and 40 s (6×6×6 k-mesh) on 16 vCPUs (AMD EPYC).", "The learned potential PET-OMat, finite-difference Hessian to precondition DFT's relaxation (10 atoms): 8 s on 4 vCPUs (AMD EPYC).", "VASP, PBEsol relaxation (10 atoms, 4×4×4 k-mesh, 3 steps): 52 s on 16 vCPUs (AMD EPYC).", "VASP, PBEsol single point with band energies (10 atoms, 4×4×4 k-mesh, bands at 38 k-points): 32 s on 16 vCPUs (AMD EPYC).", "Together these used 41 vCPU-minutes."]}}